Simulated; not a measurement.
{"formula": "RbBiO2", "space_group": "C2/c", "property": "electronic permittivity and Born charges", "method": {"name": "HSE06 perturbation theory, with the ions held, on the structure from r²SCAN", "program": "dft", "known_error": "In our tests of HSE06 on 19 crystals without moments, the electronic permittivity was typically 2% from the measured one, and at worst 35% too low."}, "notes": ["The indices and the reflectance, at normal incidence, hold well below the gap and above the vibrations, and the polarisability is by Clausius and Mossotti's relation. A single permittivity is a mean over directions, and the single index and the reflectance follow from the mean electronic permittivity. The principal indices are listed lowest first, and the birefringence is their spread.", "Tensors have x along a and y in the plane of a and b, and a Born tensor is that of the atom at its site's listed position, with a row for each direction of the field.", "The structure's stability wasn't tested in HSE06.", "The values leave out spin–orbit coupling."], "structure": {"cell": {"a": 8.089, "b": 8.503, "c": 5.982, "beta": 123.83}, "sites": [["Rb", "4e", 0, 0.1345, 0.25], ["Bi", "4e", 0, 0.5971, 0.25], ["O", "8f", 0.1818, 0.4403, 0.2149]], "relaxed_in": "r²SCAN", "starting_structure": "a calculated one from the Materials Project"}, "values": {"electronic_permittivity": 3.57, "refractive_index": 1.89, "principal_refractive_indices": [1.78, 1.797, 2.073], "birefringence": 0.294, "reflectance_below_the_gap": 0.095, "electronic_polarisability_Å3_per_formula_unit": 9.4, "electronic_permittivity_tensor": [[3.51, 0, -0.52], [0, 3.23, 0], [-0.52, 0, 3.95]], "born_charges_e": [{"site": "Rb", "mean": 1.29, "tensor": [[1.3, 0, 0.19], [0, 1.27, 0], [0.17, 0, 1.3]]}, {"site": "Bi", "mean": 2.96, "tensor": [[2.82, 0, -1.34], [0, 1.86, 0], [-1.32, 0, 4.2]]}, {"site": "O", "mean": -2.13, "tensor": [[-2.06, 0.96, 0.58], [0.46, -1.57, -0.11], [0.57, -0.71, -2.75]]}]}, "ground_state": {"method": "r²SCAN", "program": "dft", "energy_above_hull_meV_per_atom": 0, "magnetic_order": "none"}, "notes_on_the_results": {"notes": ["The remaining notes are on the crystal's structure and ground state.", "Without spin–orbit coupling, a wide gap in r²SCAN of an oxide of Bi is typically within about 10% of the measured edge of absorption."]}, "run_times": {"this_property": ["HSE06 single point (8 atoms, 3×3×3 k-mesh): 8 s on 16 vCPUs (AMD EPYC).", "HSE06 DFPT permittivity and Born charges with their ground state (8 atoms, 3×3×3 k-mesh, further k-points of its own for the field's response): 42 s on 16 vCPUs (AMD EPYC).", "Together these used 13 vCPU-minutes."]}}